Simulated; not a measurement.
{"formula": "Ba", "space_group": "Cmcm", "property": "electron–phonon coupling and superconductivity", "method": {"name": "An attempt at harmonic phonons and their coupling to the electrons by linear response in r²SCAN, without spin–orbit coupling", "program": "dft", "known_error": "In our tests, several metals that have been made had an imaginary phonon in PBEsol, and of the 48 that didn't, three had one in r²SCAN."}, "structure": {"cell": {"a": 4.419, "b": 8.012, "c": 7.467}, "sites": [["Ba", "4c", 0, 0.1491, 0.25]], "relaxed_in": "r²SCAN", "starting_structure": "a calculated one from the Materials Project"}, "values": {"electron_phonon_coupling_lambda": null, "superconducting_temperature_K": null}, "ground_state": {"method": "r²SCAN", "program": "dft", "energy_above_hull_meV_per_atom": 32, "magnetic_order": "none"}, "notes_on_the_results": {"notes": ["No value is given. In r²SCAN it has an imaginary harmonic phonon, of 0.7i meV at q = (0, 0.5, 0) in the reciprocal axes of the cell that is given, which is small enough to be an error of the meshes or the functional. In that phonon, Ba has 100% of the atoms' mean square displacement. That displacement is 100% along a. Of the mean square motion between Ba and its nearest neighbours (Ba), 14% is along the bonds and the rest across them. The interpolated phonons have a larger imaginary one, of 1.6i meV, which may be a real instability or the interpolation's fault. There were 2 runs, in which the phonons' mesh, the k-points and the Fermi surface's mesh stood for supercells of the following widths. At 12, 35 and 116 Å, a calculated phonon was imaginary, at 0.7i meV. At 12, 46 and 116 Å, the same happened.", "The remaining notes are on the crystal's structure and ground state.", "The crystal lies 32 meV per atom above another structure of this formula, one from the Materials Project in space group Im-3m."]}, "run_times": {"this_property": ["r²SCAN single point (2 atoms, 75 k-points): 5 s on 4 vCPUs (Intel Xeon).", "r²SCAN relaxation (2 atoms, 847 k-points, 2 steps): 9 s on 4 vCPUs (Intel Xeon).", "r²SCAN relaxation (2 atoms, 1,680 k-points, 2 steps): 13 s on 16 vCPUs (Intel Xeon).", "r²SCAN DFPT electron–phonon coupling with its ground state, Boltzmann resistivity and Eliashberg equations, completed despite an imaginary phonon, 2 runs (2 atoms, 16-point q-mesh, 16,000-point fine k- and q-mesh): 16 min (432 k-points) and 16 min (1,024 k-points) on 16 vCPUs (Intel Xeon).", "Together these used 8.4 vCPU-hours."]}}